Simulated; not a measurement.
{"formula": "La5AgTe8", "space_group": "I-4", "property": "refractive index and optical absorption", "method": {"name": "r²SCAN+rVV10 by independent particles, moved to HSE06's gap, without excitons, local fields, phonons or spin–orbit coupling", "program": "dft", "known_error": "In our tests on 54 crystals with direct gaps over 1.2 eV, it missed the refractive index measured below the gap by 3% on average, while Abbe numbers were about a quarter too high, and absorption near the edge was often only half the measured."}, "notes": ["If p, d or f levels of Te form a band edge, spin–orbit coupling mixes them, which can brighten a weak or forbidden transition, though not one that parity forbids, and can shrink the spread between polarisations. r²SCAN+rVV10 misplaces the f levels of La, so the transitions from or to them are unreliable.", "The onsets share the error of HSE06's gap. In our tests on 80 compounds of Cu or Ag, HSE06 missed the measured gap by 0.35 eV on average, and was usually too narrow.", "The remaining notes are on the crystal's structure and ground state.", "r²SCAN+rVV10 puts Cu's and Ag's filled d levels too high, so such a compound's gap is typically 0.6 to 1.1 eV too narrow, and can close.", "With spin–orbit coupling a gap in r²SCAN+rVV10 is usually too narrow, so it needn't be nearer the real one than the gap without."], "caution": "Some of these results are doubtful; see the notes after them.", "structure": {"cell": {"a": 9.544, "c": 9.797}, "sites": [["Ag", "2a", 0, 0, 0], ["La", "2c", 0, 0.5, 0.25], ["La", "8g", 0.1267, 0.2518, 0.6318], ["Te", "8g", 0.0682, 0.313, 0.9571], ["Te", "8g", 0.0784, 0.1796, 0.3136]], "relaxed_in": "r²SCAN+rVV10", "starting_structure": "a calculated one from the Alexandria database"}, "values": {"refractive_index_at_long_wavelengths": 3.25, "electronic_permittivity": 10.6, "refractive_index_at_589_nm": 4.28, "refractive_index_at_589_nm_by_polarisation": {"across c": 4.36, "along c": 4.11}, "birefringence_at_long_wavelengths": 0.043, "birefringence_at_589_nm": 0.247, "abbe_number": null, "onset_of_direct_absorption_at_1_per_μm_eV": 1.78, "onset_above_band_gap_eV": 0.19, "onset_of_direct_absorption_at_10_per_μm_eV": 2.09, "direct_absorption_at_589_nm_per_μm": 11, "efficiency_of_an_ideal_solar_cell_0.5_μm_thick_by_direct_absorption_percent": 25.9}, "ground_state": {"method": "r²SCAN+rVV10", "program": "dft", "energy_above_hull_meV_per_atom": 35, "magnetic_order": "none"}, "notes_on_the_results": {"notes": ["Every transition is moved up by 0.26 eV, which makes the least direct gap 1.59 eV, as in HSE06. That is also its band gap.", "The transition across r²SCAN+rVV10's least direct gap, at Γ, is weak: its Kane energy 2|p|²/m is 0.73 eV, as a mean over polarisations (1.1 across c and 0.00 along c). That is summed over the 2 transitions within about 0.03 eV of the lowest. The first transition at that point whose mean Kane energy is 1 eV or more lies 0.58 eV higher.", "Some polarisation reaches 1 per μm at 1.68 eV, and at 1.90 eV all of them do, a spread of 0.23 eV. By axis, it is first reached at 1.68 eV across c and 1.90 eV along c.", "Up to 9 eV, the mean ε₂, smoothed by 0.1 eV, has a peak of 14 at 3.3 eV.", "Light of 589 nm lies above the direct gap, so the index there is the real part of a complex one, which we haven't tested and which can change fast with the wavelength. The mean index rises by 0.1667 from 656 to 486 nm, for an Abbe number of 19.7, which doesn't count, since the crystal absorbs at or near those wavelengths.", "Sunlight (AM1.5G) offers 25.8 mA/cm² above the band gap of 1.59 eV, of which a film 500 nm thick on a mirror, with no reflection at its front, absorbs 21.8. With only the radiative loss of a perfect absorber with that gap, a film's efficiency would be 25.9%.", "Spin–orbit coupling, which is left out, narrows the least direct gap by 0.30 eV, and may move the onsets by as much. A solar cell's efficiency could be far from this one."]}, "run_times": {"this_property": ["HSE06 single point with band energies (14 atoms, 32 k-points, bands at 1 k-point): 46 s on 16 vCPUs (AMD EPYC).", "r²SCAN+rVV10 single point with independent-particle optics (14 atoms, 45 k-points, 239 bands, k·p interpolation between the k-points): 2.4 min on 4 vCPUs (AMD EPYC).", "r²SCAN+rVV10 single point with independent-particle optics (14 atoms, 45 k-points, 1 k-point for the optics, 83 empty bands): 69 s on 4 vCPUs (AMD EPYC).", "Together these used 26 vCPU-minutes."]}}